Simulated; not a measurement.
{"material": "amorphous SiO₂/largely crystalline HfO₂ with an oxide layer of 75% Zr and 25% Dy", "family": "dipole layers between amorphous silica and largely crystalline hafnia", "design": {"dopant": "Dy", "codopant": "Zr", "share": 75}, "added_cations_1e14_per_cm2": {"Dy": 1.81, "Zr": 5.44}, "method": "Learned potentials made this structure. NEP89 quenched the two films, and PET-MAD relaxed them, and then, with every mass set to 25 u, melted the middle of the stack at 5000 K, held it at 3200 K for 4.5 ps, cooled it to 1400 K in 9 ps and then to 100 K, and relaxed it. r²SCAN in our DFT code at 500 eV (PAW, Γ point, dipole correction) then relaxed it for up to 12 steps, towards 0.12 eV/Å. Atoms tagged 0 stayed where the potentials put them, and those tagged 2 moved as one body. The undoped stacks' and crystalline oxides' values were calculated beforehand in our DFT code, with the same PAW files. A threshold shift is the vacuum step of a blank, which is the same stack with a layer of HfO₂, less this stack's. The learned potential is poor for open 4f shells, so it melted Y in place of Dy, and only the DFT relaxation tells the two apart. There Dy is trivalent, with its 4f electrons held in the core, so their levels are left out of the gap.", "check_against_measurements": "This method missed its check: for six elements, differences between mean shifts were 0.32 V off, where 0.25 was allowed and predicting no change gives 0.44. That supports a large change's direction, and not its size. The other quantities are unchecked. Measured with Dy alone, in other stacks: about −0.25 V from a 1 nm cap, of which an unknown share reached the interface (Van Elshocht et al., Journal of Vacuum Science and Technology B 27, 209, 2009). No measured shift was compared for Zr.", "limits": "There is no silicon channel, gate metal or fixed charge, and the layer was put at the interface by hand. The potentials have no explicit long-range electrostatics. PET-MAD's energies favour large dipoles more than r²SCAN's do, so it probably exaggerates differences between layers. The slab's free faces can set its gap. The melt's height is fixed by an assumed volume for each oxide, which the added thickness mostly repeats.", "note": "This is one small glass. Its step scatters from glass to glass by 0.6 to 1.2 V, depending on the layer, so only the mean of many is a prediction. A state's shares are as our DFT code divides it among the atoms, and another division would give other shares.", "caution": "Some of these results are doubtful; see the notes after them.", "zero_of_the_shifts": "The blank only adds HfO₂ to HfO₂, which should shift nothing, yet its vacuum step lies 0.26 ± 0.05 V from that of the stack with no layer, for an unknown cause. So the zero of these shifts is unsure by about that much, and those from the blank were mostly more negative than the measured ones. This layer's mean shift is negative from the blank and positive from the stack with no layer, so the calculation doesn't show which way it moves a threshold.", "threshold_shift_of_all_cells_V": {"mean": -0.199, "standard_error": 0.063, "cells": 128, "mean_from_the_stack_with_no_layer": 0.065}, "r2SCAN": {"vacuum_step_hafnia_less_silica_eV": -1.719, "slab_gap_eV": 4.342, "highest_filled_state_shares": {"Si": 0.01, "O": 0.95, "Hf": 0.01, "Zr": 0.03, "Dy": 0.01}, "lowest_empty_state_shares": {"Si": 0.0, "O": 0.37, "Hf": 0.3, "Zr": 0.31, "Dy": 0.02}, "threshold_shift_V": -0.064, "largest_force_left_eV_per_angstrom": 0.095, "dopants": {"Dy": {"effective_coordination_number": 6.61, "oxygen_bond_angstrom": 2.34, "share_of_its_oxygens_on_Si": 0.31, "share_of_its_oxygens_on_Hf": 0.69}, "Zr": {"effective_coordination_number": 4.92, "oxygen_bond_angstrom": 2.058, "share_of_its_oxygens_on_Si": 0.43, "share_of_its_oxygens_on_Hf": 0.39}}, "Si_O_Si_bridges": 41, "oxygens_on_one_Si": 14, "O_O_bonds": 0}, "structure_from_the_learned_potentials": {"cell_angstrom": [10.5, 10.5, 29.0], "elements": "Si Si Si O O Si O Si O O O O O Si O Si O Si O O O Si O O Si O O O O O Si Si Si O Si Si O Si O O O O Si O Si O O O O O Si Si O O O Si Si O O O Si O O Si O O O O O O O O O O Hf O Hf Hf Hf O O Hf O O O O O O Hf Hf O Hf Hf O O Hf Hf O O Hf Hf Hf O O O Hf O Hf O Hf Hf O O O O O Hf O O Hf O O O O O O O O O O Hf O O O O O Hf O O Hf O O O Hf O O O O O O O O O Zr O O Zr Zr O Zr O O Zr Zr Dy Dy O", "tags": "01111111100001010101110111110010001100111110011111000000000100001001011121112222112112211221212212122121211122121112112211112121121122212122222111111111111111111111111", "positions_angstrom": [[6.223, 4.49, 6.419], [5.759, 4.586, 9.406], [8.065, 2.68, 10.502], [5.206, 10.458, 12.688], [8.882, 8.639, 12.16], [2.604, 5.276, 9.81], [1.21, 4.736, 9.13], [9.205, 7.279, 11.377], [8.656, 6.078, 12.335], [4.187, 0.811, 5.769], [7.568, 8.087, 5.871], [6.368, 3.982, 7.947], [7.666, 4.291, 5.672], [2.356, 5.377, 12.827], [9.73, 7.758, 7.352], [4.328, 1.1, 11.944], [4.166, 2.169, 7.963], [8.731, 2.624, 13.674], [9.373, 4.705, 7.606], [8.513, 2.639, 12.066], [2.741, 0.879, 12.18], [1.967, 9.993, 12.518], [4.89, 8.663, 6.224], [9.456, 8.932, 19.024], [5.827, 10.019, 14.144], [6.02, 6.1, 10.032], [8.333, 7.125, 10.029], [6.594, 9.094, 10.348], [3.679, 10.112, 8.062], [10.27, 10.38, 7.079], [7.245, 10.278, 9.354], [9.988, 9.17, 8.093], [6.169, 7.696, 6.68], [6.127, 0.39, 8.244], [6.804, 7.524, 9.788], [4.561, 3.655, 13.792], [9.416, 6.224, 5.322], [9.2, 7.764, 5.817], [9.371, 3.312, 9.74], [2.443, 4.784, 11.347], [0.894, 5.766, 13.342], [0.224, 7.319, 10.771], [1.46, 8.107, 10.042], [8.571, 9.499, 8.77], [10.389, 3.931, 8.618], [7.416, 10.142, 14.161], [7.77, 1.13, 10.109], [6.683, 3.596, 10.384], [4.078, 4.649, 9.347], [0.71, 10.266, 16.529], [9.216, 4.729, 5.976], [3.746, 9.859, 6.442], [6.428, 7.874, 8.303], [5.076, 3.48, 5.814], [2.205, 9.547, 5.902], [0.645, 10.102, 5.746], [0.906, 2.618, 6.077], [0.977, 9.071, 8.713], [0.717, 1.18, 5.274], [2.521, 6.914, 9.623], [3.995, 2.358, 6.343], [5.842, 6.102, 6.381], [2.51, 2.918, 5.951], [4.596, 0.791, 8.725], [4.563, 1.024, 10.328], [0.59, 2.769, 7.697], [10.373, 3.712, 5.4], [2.14, 9.047, 11.19], [10.183, 8.895, 5.051], [4.443, 6.459, 15.973], [2.735, 9.513, 13.923], [0.467, 10.198, 12.956], [9.843, 4.593, 22.127], [9.448, 1.345, 14.332], [10.036, 6.903, 19.566], [2.812, 10.308, 18.442], [1.094, 0.458, 22.42], [6.343, 8.366, 23.517], [2.839, 3.12, 23.519], [6.343, 9.84, 22.128], [1.494, 3.144, 19.839], [10.137, 2.335, 19.967], [6.343, 1.868, 21.934], [8.342, 0.53, 16.785], [4.351, 7.625, 18.762], [4.591, 1.823, 23.892], [1.093, 1.828, 23.892], [4.608, 0.532, 20.21], [6.087, 2.067, 19.739], [9.843, 3.122, 23.519], [2.844, 9.843, 22.133], [7.826, 10.05, 18.45], [6.34, 3.118, 23.519], [7.711, 6.013, 15.294], [1.093, 7.076, 23.893], [9.846, 8.37, 23.521], [0.762, 9.874, 18.476], [2.843, 1.87, 21.934], [7.219, 2.903, 14.258], [4.593, 0.456, 22.419], [4.591, 5.704, 22.412], [9.308, 9.522, 13.836], [6.346, 7.116, 21.93], [4.634, 5.677, 20.353], [8.089, 1.823, 23.89], [8.156, 4.592, 18.001], [3.068, 2.199, 17.61], [2.874, 1.56, 19.598], [8.094, 7.073, 23.886], [1.092, 5.709, 22.416], [4.783, 9.525, 18.36], [1.089, 4.27, 23.946], [10.33, 1.325, 18.299], [2.946, 5.104, 17.916], [4.588, 3.161, 15.357], [4.591, 4.264, 23.94], [10.066, 1.66, 16.294], [1.118, 5.768, 20.275], [9.849, 1.872, 21.936], [2.844, 8.368, 23.519], [6.673, 6.131, 17.925], [9.739, 7.932, 14.878], [6.514, 3.279, 18.206], [6.436, 8.904, 19.59], [8.091, 4.266, 23.942], [8.099, 6.232, 20.193], [9.845, 9.843, 22.132], [3.666, 8.888, 16.595], [9.608, 6.016, 17.892], [6.342, 4.59, 22.127], [2.902, 4.697, 19.852], [1.464, 2.133, 15.567], [4.594, 7.071, 23.886], [2.842, 7.12, 21.932], [9.854, 7.122, 21.933], [1.252, 7.878, 18.545], [8.092, 5.705, 22.415], [8.844, 3.698, 19.6], [2.84, 4.592, 22.13], [8.093, 0.454, 22.419], [4.595, 9.513, 23.944], [8.092, 9.515, 23.945], [1.095, 9.518, 23.949], [6.165, 6.925, 19.768], [9.382, 4.08, 14.053], [1.856, 7.101, 15.614], [6.013, 0.747, 18.158], [5.127, 0.448, 15.299], [5.512, 8.402, 14.434], [4.669, 2.536, 12.622], [3.293, 6.686, 12.914], [8.775, 3.212, 16.678], [6.5, 8.901, 17.134], [3.519, 7.737, 14.533], [4.242, 3.085, 19.92], [7.984, 0.93, 20.042], [2.794, 7.114, 17.434], [7.543, 5.03, 13.597], [0.934, 4.68, 16.155], [2.624, 3.662, 16.24], [1.088, 0.538, 20.282], [5.556, 4.868, 13.426], [6.279, 7.179, 16.173], [10.491, 6.026, 15.049], [2.811, 0.376, 15.933], [6.57, 1.996, 16.258], [2.987, 4.243, 13.873]]}, "structure_after_r2SCAN": {"cell_angstrom": [10.5, 10.5, 29.0], "elements": "Si Si Si O O Si O Si O O O O O Si O Si O Si O O O Si O O Si O O O O O Si Si Si O Si Si O Si O O O O Si O Si O O O O O Si Si O O O Si Si O O O Si O O Si O O O O O O O O O O Hf O Hf Hf Hf O O Hf O O O O O O Hf Hf O Hf Hf O O Hf Hf O O Hf Hf Hf O O O Hf O Hf O Hf Hf O O O O O Hf O O Hf O O O O O O O O O O Hf O O O O O Hf O O Hf O O O Hf O O O O O O O O O Zr O O Zr Zr O Zr O O Zr Zr Dy Dy O", "tags": "01111111100001010101110111110010001100111110011111000000000100001001011121112222112112211221212212122121211122121112112211112121121122212122222111111111111111111111111", "positions_angstrom": [[6.223, 4.49, 6.419], [5.767, 4.597, 9.392], [8.059, 2.679, 10.457], [5.209, 10.506, 12.624], [8.861, 8.708, 12.075], [2.615, 5.288, 9.759], [1.203, 4.758, 9.111], [9.246, 7.344, 11.326], [8.78, 6.14, 12.305], [4.187, 0.811, 5.769], [7.568, 8.087, 5.871], [6.368, 3.982, 7.947], [7.666, 4.291, 5.672], [2.418, 5.422, 12.739], [9.73, 7.758, 7.352], [4.338, 1.157, 11.899], [4.166, 2.169, 7.963], [8.825, 2.654, 13.588], [9.373, 4.705, 7.606], [8.541, 2.661, 12.002], [2.748, 0.973, 12.132], [2.016, 10.052, 12.427], [4.89, 8.663, 6.224], [9.592, 8.896, 18.83], [5.89, 10.054, 14.041], [6.043, 6.1, 10.04], [8.356, 7.132, 9.999], [6.594, 9.089, 10.346], [3.679, 10.112, 8.062], [10.27, 10.38, 7.079], [7.242, 10.275, 9.348], [9.988, 9.17, 8.093], [6.169, 7.696, 6.68], [6.127, 0.39, 8.244], [6.818, 7.528, 9.782], [4.649, 3.714, 13.697], [9.416, 6.224, 5.322], [9.2, 7.764, 5.817], [9.369, 3.302, 9.713], [2.481, 4.768, 11.287], [0.963, 5.826, 13.251], [0.272, 7.395, 10.771], [1.508, 8.14, 10.014], [8.571, 9.499, 8.77], [10.389, 3.931, 8.618], [7.466, 10.27, 14.033], [7.76, 1.13, 10.096], [6.685, 3.602, 10.369], [4.094, 4.681, 9.292], [0.833, 10.272, 16.376], [9.216, 4.729, 5.976], [3.746, 9.859, 6.442], [6.428, 7.874, 8.303], [5.076, 3.48, 5.814], [2.205, 9.547, 5.902], [0.645, 10.102, 5.746], [0.906, 2.618, 6.077], [0.977, 9.071, 8.713], [0.717, 1.18, 5.274], [2.537, 6.925, 9.59], [3.995, 2.358, 6.343], [5.842, 6.102, 6.381], [2.51, 2.918, 5.951], [4.596, 0.791, 8.725], [4.577, 1.05, 10.304], [0.59, 2.769, 7.697], [10.373, 3.712, 5.4], [2.242, 9.101, 11.113], [10.183, 8.895, 5.051], [4.52, 6.46, 15.786], [2.784, 9.569, 13.822], [0.497, 10.2, 12.81], [9.989, 4.551, 21.93], [9.556, 1.373, 14.215], [10.186, 6.885, 19.371], [2.949, 10.308, 18.232], [1.24, 0.416, 22.223], [6.489, 8.324, 23.32], [2.985, 3.078, 23.322], [6.489, 9.798, 21.93], [1.622, 3.107, 19.664], [10.267, 2.313, 19.788], [6.488, 1.826, 21.737], [8.453, 0.523, 16.596], [4.491, 7.618, 18.577], [4.737, 1.781, 23.695], [1.238, 1.786, 23.695], [4.744, 0.49, 20.022], [6.229, 2.03, 19.565], [9.988, 3.08, 23.322], [2.99, 9.801, 21.936], [7.977, 10.027, 18.265], [6.485, 3.077, 23.322], [7.824, 6.023, 15.167], [1.239, 7.034, 23.696], [9.992, 8.329, 23.324], [0.899, 9.847, 18.306], [2.989, 1.828, 21.736], [7.322, 2.94, 14.19], [4.738, 0.414, 22.222], [4.736, 5.663, 22.215], [9.35, 9.584, 13.733], [6.492, 7.075, 21.733], [4.768, 5.654, 20.159], [8.234, 1.782, 23.693], [8.275, 4.593, 17.864], [3.171, 2.215, 17.46], [3.014, 1.533, 19.421], [8.239, 7.031, 23.689], [1.238, 5.668, 22.219], [4.93, 9.506, 18.163], [1.234, 4.228, 23.748], [10.404, 1.257, 18.156], [3.091, 5.105, 17.752], [4.696, 3.178, 15.24], [4.737, 4.222, 23.743], [10.186, 1.663, 16.161], [1.256, 5.731, 20.08], [9.994, 1.83, 21.738], [2.989, 8.327, 23.322], [6.778, 6.109, 17.752], [9.792, 7.997, 14.769], [6.656, 3.255, 18.045], [6.594, 8.878, 19.388], [8.237, 4.224, 23.744], [8.237, 6.19, 19.985], [9.991, 9.801, 21.935], [3.787, 8.872, 16.428], [9.732, 6.023, 17.693], [6.488, 4.548, 21.93], [3.046, 4.655, 19.668], [1.564, 2.171, 15.444], [4.74, 7.029, 23.688], [2.987, 7.078, 21.735], [9.999, 7.08, 21.736], [1.405, 7.865, 18.411], [8.237, 5.663, 22.217], [8.986, 3.687, 19.446], [2.985, 4.55, 21.933], [8.238, 0.413, 22.222], [4.741, 9.471, 23.747], [8.237, 9.473, 23.748], [1.241, 9.476, 23.752], [6.295, 6.91, 19.582], [9.482, 4.109, 13.946], [1.939, 7.17, 15.467], [6.163, 0.722, 17.995], [5.199, 0.45, 15.229], [5.608, 8.433, 14.29], [4.724, 2.597, 12.531], [3.36, 6.73, 12.773], [8.938, 3.223, 16.559], [6.645, 8.888, 16.94], [3.596, 7.794, 14.381], [4.389, 3.048, 19.751], [8.125, 0.894, 19.872], [2.919, 7.104, 17.259], [7.642, 5.04, 13.476], [1.061, 4.747, 16.015], [2.73, 3.704, 16.088], [1.238, 0.492, 20.093], [5.651, 4.918, 13.33], [6.367, 7.162, 16.01], [10.556, 6.091, 14.955], [2.927, 0.421, 15.835], [6.678, 1.976, 16.114], [3.081, 4.318, 13.802]]}, "notes_on_the_results": {"known_limit": "Where our DFT code holds a lanthanide's 4f shell in the core, it uses pslibrary's PAW files with an added f projector. That projector was set by agreement with VASP, so a repeat in VASP isn't wholly independent. "}, "run_times": ["melt and quench of 2 cells with the learned potential PET-MAD, 64 runs (167 atoms): 2,020 to 5,222 s each on 4 vCPUs (AMD EPYC, Intel Xeon).", "r²SCAN relaxation in our DFT code, 128 runs (167 atoms): 122 to 805 s each on 16 vCPUs (AMD EPYC, Intel Xeon).", "HSE06 single point in our DFT code, 4 runs (167 atoms): 458 to 646 s each on 16 vCPUs (AMD EPYC)."]}